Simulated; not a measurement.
{"formula": "Zr2Rh6B", "space_group": "Fm-3m", "property": "Bader charges", "method": {"name": "r²SCAN, with Bader's analysis of the density", "program": "our DFT code", "known_error": "In our tests on over 100 crystals, our DFT code's and VASP's mean charges of an element differed by 0.01 e in the median, and by about 0.3 e at most, in perchlorates, where our DFT code's match a calculation with all the electrons."}, "notes": ["A Bader charge is not an oxidation state: in a salt it's usually smaller, and in an alloy it also counts how the atoms share the space.", "Our own script averages the atoms' charges, and gives any maximum of the density on a bond between two like atoms of a non-metal or metalloid to those atoms.", "Electrons between the atoms, as in an electride, count as an atom's unless the density has a maximum there."], "structure": {"cell": {"a": 8.015}, "sites": [["Zr", "8c", 0.25, 0.25, 0.25], ["Rh", "24e", 0.2571, 0, 0], ["B", "4a", 0, 0, 0]], "relaxed_in": "r²SCAN", "starting_structure": "a calculated one, made by putting other elements into a structure from the Materials Project or the Crystallography Open Database and relaxing it with the learned potential PET-OMat"}, "values": {"mean_charges_e": {"Zr": 1.8, "Rh": -0.63, "B": 0.17}, "mean_basin_volumes_Å3": {"Zr": 12.2, "Rh": 16.4, "B": 5.7}}, "ground_state": {"method": "r²SCAN", "program": "our DFT code", "energy_above_hull_meV_per_atom": 0, "magnetic_order": "none"}, "run_times": {"this_property": ["Our DFT code, r²SCAN single point with Bader charges (9 atoms, 9×9×9 k-mesh): 18 s on 4 vCPUs (AMD EPYC)."]}}